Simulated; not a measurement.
{"formula": "MgFe2NbO6", "space_group": "P1", "property": "orbital make-up of the electronic states", "method": {"name": "r²SCAN+U (U = 2.5 eV on Fe), with Löwdin's projections of the states", "program": "our DFT code", "known_error": "In our tests on eleven compounds of Cr to Ni, VASP's U, which acts on other orbitals than our DFT code's, gave the d states 1 to 9 points more of the valence edge, in one made the lowest empty state another band's, and moved the d states' centre up by up to 0.4 eV and the anion's p down by up to 0.6 in the five where those were compared, while another choice of orbitals often changes a share by 10 to 60% of itself."}, "notes": ["Our DFT code projects the states on free atoms' orbitals, made orthogonal by Löwdin's method, and our own script averages over energy, so counts and shares are approximate.", "A shell's centre is the mean energy of the middle 80% of its filled states, over all its element's atoms, and its marks are the means around their 10% and 90% points. Its count includes its share of the bonds, so a formally empty shell has one too.", "What a shell has below the lowest energy that is counted, as in the 2s bands of N, O and F, is left out, so its count can be short.", "Energies are from the valence-band top, and states are counted down to −12 eV. A shell may have gaps between its marks, so its centre is a mean and needn't be a level. Weight in a distant band can pull a mark far out, and the centre too.", "The U lowers the filled states of the shell that it acts on and raises the empty ones, so these figures depend on its size.", "The shares of the highest filled and the lowest empty state are means over any states that are degenerate with them. Those within 0.3 eV can differ, since a flatter band nearby can outweigh that state.", "The rest of the states lies in shells that aren't named, such as most elements' outer s, or in no orbital, as between the atoms. Most metals' empty p shells aren't projected on, so their neighbours' counts and shares take in part of that weight.", "The remaining notes are on the crystal's structure and ground state.", "In our tests on oxides, the gap in r²SCAN with a U missed measured ones by 0.5 eV on average, and was about as often too wide as too narrow.", "r²SCAN+U can choose the wrong magnetic order, or give one to a crystal that really has none."], "caution": "The crystal's structure or ground state is in some doubt; see the notes after the results.", "structure": {"cell": {"a": 5.148, "b": 5.159, "c": 5.521, "alpha": 91.02, "beta": 116.83, "gamma": 119.56}, "sites": [["Mg", "1a", 0, 0, 0], ["Fe", "1a", 0.4166, 0.7044, 0.1252], ["Fe", "1a", 0.4265, 0.2108, 0.6398], ["Nb", "1a", 0.0009, 0.4987, 0.5047], ["O", "1a", 0.1952, 0.7824, 0.3181], ["O", "1a", 0.2076, 0.9059, 0.8007], ["O", "1a", 0.5027, 0.5937, 0.8123], ["O", "1a", 0.5336, 0.3939, 0.3219], ["O", "1a", 0.8919, 0.2952, 0.7992], ["O", "1a", 0.9308, 0.1309, 0.3229]], "relaxed_in": "r²SCAN+U (U = 2.5 eV on Fe)", "starting_structure": "a calculated one from the Alexandria database"}, "values": {"filled_shells": {"Fe 3d": {"electrons_per_atom": 5.9, "centre_eV": -4.94, "lower_mark_eV": -7.7, "upper_mark_eV": -1.0}, "Nb 4d": {"electrons_per_atom": 2.5, "centre_eV": -5.46, "lower_mark_eV": -6.9, "upper_mark_eV": -3.1}, "O 2p": {"electrons_per_atom": 5.1, "centre_eV": -4.03, "lower_mark_eV": -6.5, "upper_mark_eV": -2.1}}, "shares_within_0.3_eV_of_the_valence_band_top_percent": {"Fe 3d": 86, "O 2p": 11, "Nb 4d": 2, "the rest": 1}, "shares_within_0.3_eV_of_the_conduction_band_bottom_percent": {"Fe 3d": 79, "O 2p": 10, "Nb 4d": 8, "the rest": 3}, "shares_of_the_highest_filled_state_percent": {"Fe 3d": 85, "O 2p": 13, "Nb 4d": 1, "the rest": 1}, "shares_of_the_lowest_empty_state_percent": {"Fe 3d": 77, "Nb 4d": 12, "O 2p": 7, "the rest": 4}, "other_spins_edge_below_the_valence_band_top_eV": 1.03, "other_spins_edge_above_the_conduction_band_bottom_eV": 0.84, "top_and_bottom_have_opposite_spins": true}, "ground_state": {"method": "r²SCAN+U", "program": "our DFT code", "energy_above_hull_meV_per_atom": 24, "magnetic_order": "ferrimagnetic"}, "notes_on_the_results": {"notes": ["The remaining notes are on the crystal's structure and ground state.", "The lowest calculated mixture of competing phases rests on the fitted energy of Fe, with which that metal's compounds are usually off by 0.1 eV for each of its atoms, and seldom by over 0.3. Alloys and other metal-rich compounds of Fe are left out in r²SCAN+U, and one of them might lower the mixture.", "The electrons with a U may settle in several states, and this is the lowest that a search found in this cell."]}, "run_times": {"this_property": ["Our DFT code, r²SCAN+U single point with density of states (10 atoms, 252 k-points, 2,340-point k-mesh for the density of states, spin-polarised): 2.5 min on 16 vCPUs (AMD EPYC)."]}}